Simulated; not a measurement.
{"formula": "Cs2SnP2Se6", "space_group": "P2_1/c", "property": "relaxed structure and ground state", "method": {"name": "AM05", "program": "VASP 6.6.1", "in_general": "The crystal is relaxed with density functional theory in VASP, a plane-wave PAW code, using AM05, a GGA functional, with spin. DFT starts from a learned potential's guess (PET-MAD or PET-OMat) where that lies near the starting structure, and from the starting structure too where the guess goes far. A few collinear magnetic orders are tried wherever a moment survives, and the relaxation keeps the starting symmetry unless such an order lowers it. All this is at 0 K, for perfectly ordered crystals, without zero-point energy, spin–orbit coupling, a Hubbard U or long-range dispersion forces. VASP gives the energies, forces and stresses, and our own optimiser moves the atoms and the cell, with the stress corrected for the finite cutoff."}, "structure": {"cell": {"a": 10.362, "b": 13.327, "c": 11.162, "beta": 94.85}, "sites": [["Cs", "4e", 0.133, 0.1681, 0.1106], ["Cs", "4e", 0.3403, 0.6583, 0.8413], ["Sn", "4e", 0.2744, 0.0181, 0.7317], ["P", "4e", 0.0206, 0.0393, 0.4135], ["P", "4e", 0.4686, 0.5771, 0.4666], ["Se", "4e", 0.0021, 0.5759, 0.7718], ["Se", "4e", 0.1407, 0.647, 0.1173], ["Se", "4e", 0.2098, 0.1072, 0.4392], ["Se", "4e", 0.2541, 0.5679, 0.4568], ["Se", "4e", 0.448, 0.1879, 0.909], ["Se", "4e", 0.4725, 0.0918, 0.2163]], "relaxed_in": "AM05", "starting_structure": "a measured one from the Crystallography Open Database", "before_relaxation": {"space_group": "P2_1/c", "cell": {"a": 10.23, "b": 12.99, "c": 10.95, "beta": 94.53}, "sites": [["Cs", "4e", 0.114, 0.1658, 0.0978], ["Cs", "4e", 0.3426, 0.6563, 0.8407], ["Sn", "4e", 0.2774, 0.0184, 0.7303], ["P", "4e", 0.022, 0.0396, 0.4123], ["P", "4e", 0.4707, 0.5792, 0.4663], ["Se", "4e", 0.0004, 0.5792, 0.7695], ["Se", "4e", 0.1366, 0.6526, 0.1178], ["Se", "4e", 0.2126, 0.1068, 0.4346], ["Se", "4e", 0.2551, 0.5718, 0.4591], ["Se", "4e", 0.4426, 0.1911, 0.9076], ["Se", "4e", 0.4643, 0.094, 0.217]]}}, "values": {"volume_Å3_per_atom": 34.91, "density_g_per_cm3": 3.98, "formation_energy_eV_per_atom": -0.62, "band_gap_eV": 1.87, "least_direct_gap_eV": 1.87, "magnetic_order": "none"}, "measured": ["Measured at 293 K: a = 10.230 Å, b = 12.990 Å, c = 10.950 Å and β = 94.53° (Haynes et al., Journal of the American Chemical Society, 2017; COD 4131436). The relaxed volume is 5.9% larger. In the measured cell, the relaxed fractional coordinates put every atom within 0.24 Å of its measured place."], "notes_on_the_results": {"notes": ["Relaxed Cs₂SnP₂Se₆: space group P2_1/c, 44 atoms in the primitive cell, 34.91 Å³ per atom, 3.98 g/cm³", "Neighbours: Cs1 has 10 Se at 3.68 to 4.40 Å [1 more Se at 4.55 Å]. Cs2 has 10 Se at 3.69 to 4.47 Å [2 more Se at 5.13 to 5.23 Å]. Sn has 6 Se (4 at 2.78 to 3.02 and 2 at 3.42 to 3.49 Å). P1 and P2 have 3 Se at 2.16 to 2.22 Å and 1 P at 2.26 to 2.27 Å. Se1 and Se6 have 1 P at 2.19 to 2.20 Å, 1 Sn at 2.96 to 3.02 Å (P–Se–Sn 80 to 82°) and 3 Cs at 3.69 to 4.01 Å. Se2 and Se4 have 1 P at 2.21 to 2.22 Å, 1 Sn at 2.78 to 2.85 Å (P–Se–Sn 84 to 85°) and 4 Cs at 3.84 to 4.47 Å. Se3 and Se5 have 1 P at 2.16 Å, 1 Sn at 3.42 to 3.49 Å and 3 Cs at 3.68 to 4.13 Å. The shortest Sn–P distance is 3.41 Å and Cs–P 3.98 Å.", "Formation energy: −0.620 eV per atom, from bcc Cs (space group Im-3m), grey Sn (space group Fd-3m), black P (space group Cmce; measured enthalpies usually start from red P or else from white P, which lies higher) and trigonal Se (space group P3_121).", "Magnetism: no moments survive from a start with parallel spins.", "Band gap (AM05): 1.87 eV, direct, at Γ."]}, "run_times": {"this_calculation": ["The learned potential PET-MAD, first guess at the structure, which DFT may not use (44 atoms): 12 s on 4 vCPUs (AMD EPYC).", "VASP, AM05 single point, 2 runs (44 atoms): 6.6 min (16 k-points) and 9.0 min (4 k-points, spin-polarised, light settings) on 32 vCPUs (AMD EPYC).", "The learned potential PET-OMat, finite-difference Hessian to precondition DFT's relaxation (44 atoms): 17 s on 4 vCPUs (AMD EPYC).", "VASP, AM05 relaxation (44 atoms, 4 k-points, 4 steps): 18 min on 32 vCPUs (AMD EPYC).", "VASP, AM05 single point with band energies (44 atoms, 8 k-points, bands at 44 k-points): 41 min on 32 vCPUs (AMD EPYC).", "Together these used 40 vCPU-hours."]}}